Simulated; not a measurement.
{"formula": "TlBe2VF8", "space_group": "R-3", "property": "refractive index and optical absorption", "method": {"name": "r²SCAN+U by independent particles, moved to HSE06's gap, without excitons, local fields, phonons or spin–orbit coupling", "program": "dft", "known_error": "We have no test on magnets, and in our tests on 54 other crystals with direct gaps over 1.2 eV, it missed the refractive index measured below the gap by 3% on average."}, "notes": ["In a magnet one shift for all transitions is crude, and those within an ion's own shell, which colour many such crystals, are missing. If p, d or f levels of Tl form a band edge, spin–orbit coupling mixes them, which can brighten a weak or forbidden transition, though not one that parity forbids, and can shrink the spread between polarisations.", "The onsets share the error of HSE06's gap. In our tests on 44 magnetic insulators of 3d metals, HSE06 missed the measured gap, mostly an edge of absorption, by 0.7 eV on average, and was usually too wide.", "Coordinates of k are in the reciprocal axes of the conventional cell.", "The remaining notes are on the crystal's structure and ground state.", "In our tests on five chlorides and bromides, the gap in r²SCAN with a U was up to 1.5 eV too narrow. We have tested no fluoride, whose gap may be several eV too narrow.", "r²SCAN+U can choose the wrong magnetic order, or give one to a crystal that really has none."], "caution": "The crystal's structure or ground state is in some doubt; see the notes after the results.", "structure": {"cell": {"a": 4.817, "c": 24.227}, "sites": [["Tl", "3a", 0, 0, 0], ["Be", "6c", 0, 0, 0.2377], ["V", "3b", 0, 0, 0.5], ["F", "6c", 0, 0, 0.2991], ["F", "18f", 0.0138, 0.3813, 0.8806]], "relaxed_in": "r²SCAN+U (U = 1 eV on V)", "starting_structure": "a calculated one from the Alexandria database"}, "values": {"refractive_index_at_long_wavelengths": 1.52, "electronic_permittivity": 2.3, "refractive_index_at_589_nm": 1.53, "birefringence_at_long_wavelengths": 0.001, "birefringence_at_589_nm": 0.001, "abbe_number": 59, "onset_of_direct_absorption_at_1_per_μm_eV": 6.09, "onset_above_band_gap_eV": 2.29, "onset_of_direct_absorption_at_10_per_μm_eV": 7.28, "direct_absorption_at_589_nm_per_μm": 0, "efficiency_of_an_ideal_solar_cell_0.5_μm_thick_by_direct_absorption_percent": 0.0}, "ground_state": {"method": "r²SCAN+U", "program": "dft", "energy_above_hull_meV_per_atom": 17, "magnetic_order": "ferromagnetic", "kind_of_order_is_decided_in_this_method": false}, "notes_on_the_results": {"notes": ["Every transition is moved up by 1.84 eV, which makes the least direct gap 3.81 eV, as in HSE06. That is also its band gap, to within 0.02 eV.", "The transition across r²SCAN+U's least direct gap, at the zone-boundary point k = (0, 0.5, 1), is forbidden or nearly so: its Kane energy 2|p|²/m is under 0.01 eV. No transition at that point up to 3.0 eV higher has a mean Kane energy of 1 eV.", "Direct absorption that is under 1 per μm, but can still matter in a thick piece, begins at the least direct gap of 3.81 eV.", "Some polarisation reaches 1 per μm at 6.06 eV, and at 6.40 eV all of them do, a spread of 0.34 eV. By axis, it is first reached at 6.06 eV across c and 6.40 eV along c. In between, the strongest absorption falls back to 0.21 per μm, at 6.26 eV.", "Up to 11 eV, the mean ε₂, smoothed by 0.1 eV, has peaks of 0.62 at 7.9 eV, 4.4 at 8.7 eV and 2.7 at 10.3 eV.", "The remaining notes are on the crystal's structure and ground state.", "The magnetic order is undecided, since the lowest states are too close to rank with confidence."]}, "run_times": {"this_property": ["HSE06 single point with band energies (12 atoms, 49 k-points, bands at 4 k-points, spin-polarised): 30 s on 16 vCPUs (Intel Xeon).", "r²SCAN+U single point with independent-particle optics (12 atoms, 256 k-points, 85 bands, k·p interpolation between the k-points, spin-polarised): 22 s on 16 vCPUs (Intel Xeon).", "r²SCAN+U single point with independent-particle optics (12 atoms, 256 k-points, 1 k-point for the optics, 23 empty bands, spin-polarised): 18 s on 16 vCPUs (Intel Xeon).", "Together these used 19 vCPU-minutes."]}}